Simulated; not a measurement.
{"formula": "Mn4CuAlC2", "space_group": "P-6m2", "property": "electric field gradients and quadrupole couplings", "method": {"name": "r²SCAN", "program": "dft", "known_error": "In our tests on 74 crystals, none a known magnet or with a U, 83 quadrupole couplings lay typically 10% from the measured ones, but small ones can be far off, and in four salts with nearly degenerate d orbitals Fe's Mössbauer splittings were mostly 1.6 to 3 times too large."}, "notes": ["The gradients are for atoms at rest. Vzz is the tensor's principal value of largest size. A coupling is the size of eQVzz/h, for the isotope's tabulated quadrupole moment Q (Stone, IAEA, INDC(NDS)-0833, 2021). A site's number counts its element's sites in the structure's order.", "The gradients are those of the magnetic state, whose order, uneven filling of the orbitals or slight distortion can give a site a gradient or an asymmetry that the structure's symmetry forbids. Where it makes a site's atoms differ, the largest is given. An NQR line leaves out the hyperfine field of that order, which would split it.", "The remaining notes are on the crystal's structure and ground state.", "r²SCAN can give a metal moments that are too large, or that the real one lacks, and can choose the wrong order."], "caution": "Some of these results are doubtful; see the notes after them.", "values": {"sites": {"Mn1": {"Vzz_1e21_V_per_m2": -0.21, "asymmetry": 0.0, "isotope": "55Mn", "quadrupole_coupling_size_MHz": 1.71, "highest_NQR_line_MHz": 0.513}, "Mn2": {"Vzz_1e21_V_per_m2": 1.29, "asymmetry": 0.0, "isotope": "55Mn", "quadrupole_coupling_size_MHz": 10.3, "highest_NQR_line_MHz": 3.08}, "Cu": {"Vzz_1e21_V_per_m2": -5.24, "asymmetry": 0.0, "Vzz_axis": "along c", "isotope": "63Cu", "quadrupole_coupling_size_MHz": 27.9, "highest_NQR_line_MHz": 13.9}, "Al": {"Vzz_1e21_V_per_m2": -2.55, "asymmetry": 0.0, "isotope": "27Al", "quadrupole_coupling_size_MHz": 9.06, "highest_NQR_line_MHz": 2.72}, "C": {"Vzz_1e21_V_per_m2": 0.36, "asymmetry": 0.0}}}, "structure": {"cell": {"a": 2.851, "c": 12.659}, "sites": [["Mn", "2g", 0, 0, 0.3336], ["Mn", "2h", "1/3", "2/3", 0.1609], ["Cu", "1a", 0, 0, 0], ["Al", "1d", "1/3", "2/3", 0.5], ["C", "2i", "2/3", "1/3", 0.2478]], "relaxed_in": "r²SCAN", "starting_structure": "a calculated one from the Open Quantum Materials Database"}, "ground_state": {"method": "r²SCAN", "program": "dft", "energy_above_hull_meV_per_atom": 58, "magnetic_order": "antiferromagnetic"}, "notes_on_the_results": {"notes": ["By Löwdin's projections, Cu's d orbitals hold 9.73 electrons, and dxy + dx²−y² − (dxz + dyz)/2 − dz² is +0.04, with z along the axis of Vzz. These counts move charge from anions to cations, so they compare only between sites with like neighbours, and to about 0.03 electron. A positive imbalance makes Vzz more positive, but uneven p orbitals, which aren't counted, often outweigh it.", "At Mn1, Mn2, Al and C, a coarser mesh of k-points may change the gradient by up to a quarter, or by 0.04 × 10²¹ V/m² where it is small."]}, "run_times": {"this_property": ["r²SCAN single point with electric field gradients, 2 runs (16 atoms, spin-polarised): 29 s (578 k-points) and 44 s (1,452 k-points) on 16 vCPUs (Intel Xeon).", "r²SCAN single point (16 atoms, 578 k-points, spin-polarised): 24 s on 16 vCPUs (AMD EPYC).", "Together these used 26 vCPU-minutes."]}}